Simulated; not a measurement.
{"formula": "Gd2BiAuO6", "space_group": "P-1", "property": "Bader charges", "method": {"name": "r²SCAN, with Bader's analysis of the density", "program": "our DFT code", "known_error": "In our tests on over 100 crystals, our DFT code's and VASP's mean charges of an element differed by 0.01 e in the median, and by about 0.3 e at most, in perchlorates, where our DFT code's match a calculation with all the electrons."}, "notes": ["Sites are numbered by element in the order of the structure's list, and are given only where an element's atoms differ by 0.05 e or more.", "A Bader charge is not an oxidation state: in a salt it's usually smaller, and in an alloy it also counts how the atoms share the space.", "Our own script averages the atoms' charges, and gives any maximum of the density on a bond between two like atoms of a non-metal or metalloid to those atoms.", "The values leave out spin–orbit coupling.", "The remaining notes are on the crystal's structure and ground state.", "r²SCAN can choose the wrong magnetic order, or give one to a crystal that really has none."], "values": {"mean_charges_e": {"Gd": 2.15, "Bi": 1.97, "Au": 1.11, "O": -1.23}, "charges_of_unlike_sites_e": {"O1": -1.16, "O2": -1.19, "O3": -1.34}, "mean_basin_volumes_Å3": {"Gd": 14.5, "Bi": 17.5, "Au": 18.1, "O": 13.3}}, "structure": {"cell": {"a": 3.69, "b": 5.631, "c": 7.133, "alpha": 89.87, "beta": 103.03, "gamma": 91.55}, "sites": [["Gd", "2i", 0.389, 0.4716, 0.732], ["Bi", "1a", 0, 0, 0], ["Au", "1b", 0, 0, 0.5], ["O", "2i", 0.1295, 0.7948, 0.297], ["O", "2i", 0.1585, 0.3088, 0.3917], ["O", "2i", 0.477, 0.7359, 0.9755]], "relaxed_in": "r²SCAN", "starting_structure": "a calculated one, made by putting other elements into a structure from the Materials Project or the Crystallography Open Database and relaxing it with the learned potential PET-OMat"}, "ground_state": {"method": "r²SCAN", "program": "our DFT code", "energy_above_hull_meV_per_atom": 35, "magnetic_order": "antiferromagnetic"}, "notes_on_the_results": {"notes": ["The remaining notes are on the crystal's structure and ground state.", "At its size, the gap in r²SCAN is typically 20 to 40% too narrow, by our tests, and can be under half the real one."]}, "run_times": {"this_property": ["Our DFT code, r²SCAN single point with Bader charges (20 atoms, 128 k-points, spin-polarised): 73 s on 16 vCPUs (Intel Xeon)."]}}